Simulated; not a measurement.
{"formula": "Sr3CoSb2O9", "space_group": "C2/m", "property": "infrared spectrum", "method": {"name": "r²SCAN+U (U = 2.3 eV on Co), from the harmonic vibrations at Γ and the Born charges, with those charges from Berry phases, and with the electronic permittivity in HSE06", "program": "dft", "known_error": "In our tests of r²SCAN on 200 measured infrared and Raman lines of 41 crystals, half of the frequencies were within 1.6% and nine in ten within 7%, soft ones worst, but no intensity was compared with a measurement; none of those tests was on a magnet."}, "notes": ["In our tests HSE06's electronic permittivity was 5% below the measured one in MnO, and 7 to 25% below PBEsol+U's in four oxides.", "By symmetry, the optical modes are 24Ag + 18Bg, seen in Raman spectra alone; and 17Au + 28Bu, seen in infrared spectra alone.", "Only a few kinds of bond are examined in naming a mode's motion, so it may also stretch others.", "The magnetic order has less symmetry than the atoms, and the modes are averaged over its domains, so any splitting that it causes is left out.", "The lines are at their harmonic, transverse frequencies, and a negative one is imaginary. Stability away from Γ wasn't calculated. Intensities are areas, averaged over directions and for a mole of the formula as it's written. A relative one has the largest as 100, and is null where symmetry forbids the line. Brackets give the direction of the field that is absorbed. Only the main shares of the kinetic energy are given.", "The values leave out spin–orbit coupling.", "The remaining notes are on the crystal's structure and ground state.", "In our tests on oxides, the gap in r²SCAN with a U missed measured ones by 0.5 eV on average, and was about as often too wide as too narrow.", "r²SCAN+U can choose the wrong magnetic order, or give one to a crystal that really has none.", "With a U, an order of the d orbitals can distort a crystal far more than it really does."], "caution": "Some of these results are doubtful; see the notes after them.", "structure": {"cell": {"a": 17.753, "b": 8.124, "c": 5.617, "beta": 108.32}, "sites": [["Sr", "4g", 0, 0.2325, 0], ["Sr", "8j", 0.1732, 0.2422, 0.6749], ["Co", "4i", 0.1668, 0, 0.1674], ["Sb", "2c", 0, 0, 0.5], ["Sb", "2d", 0, 0.5, 0.5], ["Sb", "4i", 0.3345, 0, 0.8332], ["O", "4h", 0, 0.2559, 0.5], ["O", "4i", 0.0668, 0, 0.8474], ["O", "4i", 0.0942, 0, 0.3942], ["O", "4i", 0.2415, 0, 0.9499], ["O", "4i", 0.2681, 0, 0.4824], ["O", "4i", 0.4022, 0, 0.2111], ["O", "4i", 0.4379, 0, 0.7392], ["O", "8j", 0.1606, 0.2611, 0.1577]], "relaxed_in": "r²SCAN+U (U = 2.3 eV on Co)", "starting_structure": "a calculated one from the Materials Project"}, "values": {"infrared_active_lines": 45, "strongest_line_cm-1": null, "as_calculated_for_the_unstable_structure": {"strongest_line_cm-1": 658, "its_intensity_km_per_mol": 1159, "total_intensity_km_per_mol": 10631, "highest_polar_longitudinal_frequency_cm-1": 756, "lines": [{"frequency_cm-1": -60, "symmetry": "Bg", "relative_intensity": null, "raman_active": true, "kinetic_energy": "O 92%"}, {"frequency_cm-1": -50, "symmetry": "Bg", "relative_intensity": null, "raman_active": true, "kinetic_energy": "O 92%"}, {"frequency_cm-1": 84, "symmetry": "Bu (⊥ b)", "relative_intensity": 2, "raman_active": false, "kinetic_energy": "Sr 67%, Sb 18%"}, {"frequency_cm-1": 87, "symmetry": "Bg", "relative_intensity": null, "raman_active": true, "kinetic_energy": "Sr 86%"}, {"frequency_cm-1": 88, "symmetry": "Au (∥ b)", "relative_intensity": 0, "raman_active": false, "kinetic_energy": "Sr 88%"}, {"frequency_cm-1": 93, "symmetry": "Ag", "relative_intensity": null, "raman_active": true, "kinetic_energy": "Sr 74%"}, {"frequency_cm-1": 94, "symmetry": "Au (∥ b)", "relative_intensity": 2, "raman_active": false, "kinetic_energy": "Sr 92%"}, {"frequency_cm-1": 99, "symmetry": "Au (∥ b)", "relative_intensity": 0, "raman_active": false, "kinetic_energy": "Sr 74%, O 18%"}, {"frequency_cm-1": 105, "symmetry": "Bu (⊥ b)", "relative_intensity": 4, "raman_active": false, "kinetic_energy": "Sr 70%, Sb 18%"}, {"frequency_cm-1": 105, "symmetry": "Ag", "relative_intensity": null, "raman_active": true, "kinetic_energy": "Sr 64%, O 20%"}, {"frequency_cm-1": 106, "symmetry": "Bg", "relative_intensity": null, "raman_active": true, "kinetic_energy": "Sr 89%"}, {"frequency_cm-1": 114, "symmetry": "Ag", "relative_intensity": null, "raman_active": true, "kinetic_energy": "Sr 63%, Sb 20%"}, {"frequency_cm-1": 114, "symmetry": "Bu (⊥ b)", "relative_intensity": 1, "raman_active": false, "kinetic_energy": "Sr 63%, Sb 18%"}, {"frequency_cm-1": 115, "symmetry": "Bg", "relative_intensity": null, "raman_active": true, "kinetic_energy": "Sr 93%"}, {"frequency_cm-1": 129, "symmetry": "Bu (⊥ b)", "relative_intensity": 30, "raman_active": false, "kinetic_energy": "Sr 55%, Sb 23%, O 21%"}, {"frequency_cm-1": 135, "symmetry": "Bu (⊥ b)", "relative_intensity": 36, "raman_active": false, "kinetic_energy": "Sr 57%, O 20%, Sb 18%"}, {"frequency_cm-1": 138, "symmetry": "Bg", "relative_intensity": null, "raman_active": true, "kinetic_energy": "Sr 87%"}, {"frequency_cm-1": 144, "symmetry": "Bg", "relative_intensity": null, "raman_active": true, "kinetic_energy": "Sr 89%"}, {"frequency_cm-1": 144, "symmetry": "Ag", "relative_intensity": null, "raman_active": true, "kinetic_energy": "Sr 82%"}, {"frequency_cm-1": 148, "symmetry": "Au (∥ b)", "relative_intensity": 1, "raman_active": false, "kinetic_energy": "Sb 52%, O 28%, Sr 16%"}, {"frequency_cm-1": 156, "symmetry": "Ag", "relative_intensity": null, "raman_active": true, "kinetic_energy": "Sb 41%, Sr 30%, O 25%"}, {"frequency_cm-1": 161, "symmetry": "Bg", "relative_intensity": null, "raman_active": true, "kinetic_energy": "Sb 46%, O 28%, Co 20%"}, {"frequency_cm-1": 164, "symmetry": "Au (∥ b)", "relative_intensity": 24, "raman_active": false, "kinetic_energy": "Sr 53%, Co 17%, Sb 17%"}, {"frequency_cm-1": 169, "symmetry": "Bu (⊥ b)", "relative_intensity": 2, "raman_active": false, "kinetic_energy": "Sb 34%, O 31%, Sr 22%"}, {"frequency_cm-1": 175, "symmetry": "Bg", "relative_intensity": null, "raman_active": true, "kinetic_energy": "O 50%, Co 43%"}, {"frequency_cm-1": 180, "symmetry": "Au (∥ b)", "relative_intensity": 0, "raman_active": false, "kinetic_energy": "O 64%, Sr 21%"}, {"frequency_cm-1": 181, "symmetry": "Bu (⊥ b)", "relative_intensity": 3, "raman_active": false, "kinetic_energy": "O 41%, Sb 38%, Sr 20%"}, {"frequency_cm-1": 184, "symmetry": "Ag", "relative_intensity": null, "raman_active": true, "kinetic_energy": "O 56%, Sb 32%"}, {"frequency_cm-1": 186, "symmetry": "Au (∥ b)", "relative_intensity": 3, "raman_active": false, "kinetic_energy": "O 68%, Sb 26%"}, {"frequency_cm-1": 196, "symmetry": "Bu (⊥ b)", "relative_intensity": 5, "raman_active": false, "kinetic_energy": "Sb 39%, O 30%, Co 27%"}, {"frequency_cm-1": 197, "symmetry": "Bg", "relative_intensity": null, "raman_active": true, "kinetic_energy": "O 82%, Sr 17%"}, {"frequency_cm-1": 198, "symmetry": "Bu (⊥ b)", "relative_intensity": 3, "raman_active": false, "kinetic_energy": "Sb 30%, Sr 28%, O 27%"}, {"frequency_cm-1": 200, "symmetry": "Ag", "relative_intensity": null, "raman_active": true, "kinetic_energy": "Co 63%, O 25%"}, {"frequency_cm-1": 211, "symmetry": "Ag", "relative_intensity": null, "raman_active": true, "kinetic_energy": "O 58%, Co 30%"}, {"frequency_cm-1": 218, "symmetry": "Au (∥ b)", "relative_intensity": 44, "raman_active": false, "kinetic_energy": "Co 55%, O 31%"}, {"frequency_cm-1": 220, "symmetry": "Ag", "relative_intensity": null, "raman_active": true, "kinetic_energy": "Sr 40%, O 31%, Co 23%"}, {"frequency_cm-1": 229, "symmetry": "Bu (⊥ b)", "relative_intensity": 8, "raman_active": false, "kinetic_energy": "O 80%"}, {"frequency_cm-1": 235, "symmetry": "Bu (⊥ b)", "relative_intensity": 33, "raman_active": false, "kinetic_energy": "O 65%, Sb 18%, Co 16%"}, {"frequency_cm-1": 236, "symmetry": "Ag", "relative_intensity": null, "raman_active": true, "kinetic_energy": "O 79%"}, {"frequency_cm-1": 238, "symmetry": "Bu (⊥ b)", "relative_intensity": 42, "raman_active": false, "kinetic_energy": "O 45%, Co 42%"}, {"frequency_cm-1": 243, "symmetry": "Bg", "relative_intensity": null, "raman_active": true, "kinetic_energy": "O 57%, Co 25%"}, {"frequency_cm-1": 257, "symmetry": "Bu (⊥ b)", "relative_intensity": 1, "raman_active": false, "kinetic_energy": "O 60%, Co 21%"}, {"frequency_cm-1": 266, "symmetry": "Bu (⊥ b)", "relative_intensity": 11, "raman_active": false, "kinetic_energy": "O 62%, Co 17%, Sb 16%"}, {"frequency_cm-1": 267, "symmetry": "Ag", "relative_intensity": null, "raman_active": true, "kinetic_energy": "O 69%, Co 24%"}, {"frequency_cm-1": 267, "symmetry": "Au (∥ b)", "relative_intensity": 18, "raman_active": false, "kinetic_energy": "O 76%, Sb 21%"}, {"frequency_cm-1": 285, "symmetry": "Au (∥ b)", "relative_intensity": 0, "raman_active": false, "kinetic_energy": "O 84%, Sb 15%"}, {"frequency_cm-1": 286, "symmetry": "Au (∥ b)", "relative_intensity": 6, "raman_active": false, "kinetic_energy": "O 57%, Sb 39%"}, {"frequency_cm-1": 299, "symmetry": "Bu (⊥ b)", "relative_intensity": 74, "raman_active": false, "kinetic_energy": "O 75%, Sb 22%"}, {"frequency_cm-1": 300, "symmetry": "Bg", "relative_intensity": null, "raman_active": true, "kinetic_energy": "O 94%"}, {"frequency_cm-1": 300, "symmetry": "Au (∥ b)", "relative_intensity": 70, "raman_active": false, "kinetic_energy": "O 86%"}, {"frequency_cm-1": 304, "symmetry": "Ag", "relative_intensity": null, "raman_active": true, "kinetic_energy": "O 64%, Sb 20%"}, {"frequency_cm-1": 311, "symmetry": "Bg", "relative_intensity": null, "raman_active": true, "kinetic_energy": "O 88%"}, {"frequency_cm-1": 314, "symmetry": "Bu (⊥ b)", "relative_intensity": 24, "raman_active": false, "kinetic_energy": "O 55%, Sb 41%"}, {"frequency_cm-1": 316, "symmetry": "Bu (⊥ b)", "relative_intensity": 50, "raman_active": false, "kinetic_energy": "O 71%, Sb 24%"}, {"frequency_cm-1": 323, "symmetry": "Ag", "relative_intensity": null, "raman_active": true, "kinetic_energy": "O 79%"}, {"frequency_cm-1": 335, "symmetry": "Bu (⊥ b)", "relative_intensity": 13, "raman_active": false, "kinetic_energy": "O 57%, Sb 41%"}, {"frequency_cm-1": 341, "symmetry": "Bg", "relative_intensity": null, "raman_active": true, "kinetic_energy": "O 99%"}, {"frequency_cm-1": 342, "symmetry": "Au (∥ b)", "relative_intensity": 31, "raman_active": false, "kinetic_energy": "O 77%, Sb 21%"}, {"frequency_cm-1": 348, "symmetry": "Bu (⊥ b)", "relative_intensity": 10, "raman_active": false, "kinetic_energy": "O 60%, Sb 34%"}, {"frequency_cm-1": 350, "symmetry": "Au (∥ b)", "relative_intensity": 0, "raman_active": false, "kinetic_energy": "O 98%"}, {"frequency_cm-1": 363, "symmetry": "Bu (⊥ b)", "relative_intensity": 10, "raman_active": false, "kinetic_energy": "O 74%, Sb 21%"}, {"frequency_cm-1": 365, "symmetry": "Ag", "relative_intensity": null, "raman_active": true, "kinetic_energy": "O 80%, Sb 16%"}, {"frequency_cm-1": 384, "symmetry": "Bg", "relative_intensity": null, "raman_active": true, "kinetic_energy": "O 99%"}, {"frequency_cm-1": 387, "symmetry": "Bg", "relative_intensity": null, "raman_active": true, "kinetic_energy": "O 99%"}, {"frequency_cm-1": 413, "symmetry": "Ag", "relative_intensity": null, "raman_active": true, "kinetic_energy": "O 99%"}, {"frequency_cm-1": 431, "symmetry": "Bg", "relative_intensity": null, "raman_active": true, "kinetic_energy": "O 89%"}, {"frequency_cm-1": 432, "symmetry": "Bu (⊥ b)", "relative_intensity": 0, "raman_active": false, "kinetic_energy": "O 90%"}, {"frequency_cm-1": 441, "symmetry": "Au (∥ b)", "relative_intensity": 0, "raman_active": false, "kinetic_energy": "O 83%"}, {"frequency_cm-1": 444, "symmetry": "Ag", "relative_intensity": null, "raman_active": true, "kinetic_energy": "O 95%"}, {"frequency_cm-1": 543, "symmetry": "Ag", "relative_intensity": null, "raman_active": true, "kinetic_energy": "O 99%", "motion": "stretches Sb–O"}, {"frequency_cm-1": 554, "symmetry": "Ag", "relative_intensity": null, "raman_active": true, "kinetic_energy": "O 98%", "motion": "stretches Sb–O"}, {"frequency_cm-1": 573, "symmetry": "Ag", "relative_intensity": null, "raman_active": true, "kinetic_energy": "O 100%", "motion": "stretches Sb–O"}, {"frequency_cm-1": 597, "symmetry": "Bu (⊥ b)", "relative_intensity": 6, "raman_active": false, "kinetic_energy": "O 93%", "motion": "stretches Sb–O"}, {"frequency_cm-1": 603, "symmetry": "Bu (⊥ b)", "relative_intensity": 4, "raman_active": false, "kinetic_energy": "O 97%", "motion": "stretches Sb–O"}, {"frequency_cm-1": 611, "symmetry": "Ag", "relative_intensity": null, "raman_active": true, "kinetic_energy": "O 97%", "motion": "stretches Sb–O"}, {"frequency_cm-1": 625, "symmetry": "Ag", "relative_intensity": null, "raman_active": true, "kinetic_energy": "O 96%", "motion": "stretches Sb–O and Co–O"}, {"frequency_cm-1": 643, "symmetry": "Bu (⊥ b)", "relative_intensity": 39, "raman_active": false, "kinetic_energy": "O 95%", "motion": "stretches Sb–O"}, {"frequency_cm-1": 644, "symmetry": "Au (∥ b)", "relative_intensity": 43, "raman_active": false, "kinetic_energy": "O 95%", "motion": "stretches Sb–O"}, {"frequency_cm-1": 658, "symmetry": "Bu (⊥ b)", "relative_intensity": 100, "raman_active": false, "kinetic_energy": "O 92%", "motion": "stretches Sb–O"}, {"frequency_cm-1": 663, "symmetry": "Bu (⊥ b)", "relative_intensity": 84, "raman_active": false, "kinetic_energy": "O 90%", "motion": "stretches Sb–O"}, {"frequency_cm-1": 671, "symmetry": "Au (∥ b)", "relative_intensity": 73, "raman_active": false, "kinetic_energy": "O 89%", "motion": "stretches Sb–O and Co–O"}, {"frequency_cm-1": 671, "symmetry": "Bg", "relative_intensity": null, "raman_active": true, "kinetic_energy": "O 88%", "motion": "stretches Sb–O and Co–O"}, {"frequency_cm-1": 733, "symmetry": "Ag", "relative_intensity": null, "raman_active": true, "kinetic_energy": "O 99%", "motion": "stretches Sb–O"}, {"frequency_cm-1": 736, "symmetry": "Ag", "relative_intensity": null, "raman_active": true, "kinetic_energy": "O 98%", "motion": "stretches Sb–O and Co–O"}, {"frequency_cm-1": 736, "symmetry": "Bu (⊥ b)", "relative_intensity": 0, "raman_active": false, "kinetic_energy": "O 96%", "motion": "stretches Sb–O"}, {"frequency_cm-1": 741, "symmetry": "Bu (⊥ b)", "relative_intensity": 1, "raman_active": false, "kinetic_energy": "O 93%", "motion": "stretches Sb–O and Co–O"}, {"frequency_cm-1": 767, "symmetry": "Ag", "relative_intensity": null, "raman_active": true, "kinetic_energy": "O 99%", "motion": "stretches Sb–O"}]}}, "ground_state": {"method": "r²SCAN+U", "program": "dft", "energy_above_hull_meV_per_atom": 0, "magnetic_order": "antiferromagnetic"}, "notes_on_the_results": {"notes": ["The second strongest line, at 663 cm⁻¹, is 84% as strong as the strongest, so a small error could make them change places. No line or strength counts as a value, since the structure is unstable.", "The Born charges, as means over directions and each element's atoms, are 2.53 for Sr, 2.49 for Co, 4.79 for Sb and −2.19 for O. A line's dipole needn't follow from the mean Born charges, since their principal values run from −3.80 to −1.59 for O.", "An imaginary frequency means that in r²SCAN+U the crystal would distort along that vibration. Moving the atoms along the vibration at 60i cm⁻¹ would lower the space group to P-1.", "The remaining notes are on the crystal's structure and ground state.", "The crystal's relaxation began in space group Immm with 30 atoms in the primitive cell, and didn't keep that symmetry."]}, "run_times": {"this_property": ["r²SCAN+U finite-difference Γ-point phonons with their ground state (60 atoms, 30 k-points, spin-polarised): 2.1 h on 16 vCPUs (AMD EPYC).", "r²SCAN+U single point with Berry-phase polarisation, 91 runs (60 atoms, 48 k-points, spin-polarised): 2.0 to 7.8 min each on 16 vCPUs, summing to 7.5 h.", "HSE06 single point (60 atoms, 9 k-points, spin-polarised): 67 min on 16 vCPUs (Intel Xeon).", "HSE06 DFPT permittivity and Born charges with their ground state (60 atoms, 9 k-points, further k-points of its own for the field's response, spin-polarised): 61 min on 32 vCPUs (Intel Xeon).", "Together these used 204 vCPU-hours."]}}